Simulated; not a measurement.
{"formula": "ZnV2O4", "space_group": "I4_1/a", "property": "altermagnetism and spin splitting", "method": {"name": "r²SCAN+U (U = 1 eV on V)", "program": "dft", "known_error": "Its classing of a given order agreed with a second analysis for all 137 antiferromagnets in our tests, so it is as sure as the calculated order and structure."}, "notes": ["The remaining notes are on the crystal's structure and ground state.", "In our tests on oxides, the gap in r²SCAN with a U missed measured ones by 0.5 eV on average, and was about as often too wide as too narrow.", "r²SCAN+U can choose the wrong magnetic order, or give one to a crystal that really has none.", "With a U, an order of the d orbitals can distort a crystal far more than it really does."], "values": {"is_altermagnet": false, "largest_spin_moment_within_a_sphere_μB": 1.5, "best_other_order_less_best_altermagnet_meV_per_magnetic_atom": -2.7}, "measured": ["Measured on ZnV2O4 (Fd-3m): ordered moment 0.65 μB (for V, in the slightly tetragonal phase below 51 K, at 1.8 K, by neutron diffraction, on a powder).", "Measured on ZnV2O4 (spinel): ordered moment 0.6 μB (for V, approximate, below Néel temperature)."], "structure": {"origin_choice": 2, "cell": {"a": 5.976, "c": 8.332}, "sites": [["Zn", "4a", 0, 0.25, 0.125], ["V", "8d", 0, 0, 0.5], ["O", "16f", 0.0077, 0.0194, 0.7397]], "relaxed_in": "r²SCAN+U (U = 1 eV on V)", "starting_structure": "a measured one from the Crystallography Open Database"}, "ground_state": {"method": "r²SCAN+U", "program": "dft", "energy_above_hull_meV_per_atom": 0, "magnetic_order": "antiferromagnetic"}, "notes_on_the_results": {"notes": ["In the calculated order, spins are parallel out to 2.96 Å, and opposed in all of the V–V pairs at 2.98 Å. The real crystal's pattern can be another.", "It isn't an altermagnet, since a translation takes one spin's atoms to the other's, which makes the two spins' bands the same at every k-point. Of the orders that were searched, the best altermagnet lies 2.7 meV per V higher. That compares the best order of each sort on the structure and k-points of the search's rougher runs, and so leaves out what each gains by relaxing.", "The remaining notes are on the crystal's structure and ground state.", "The crystal's relaxation began in space group Fd-3m with 14 atoms in the primitive cell, and didn't keep that symmetry."]}}